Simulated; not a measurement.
{"formula": "NiTe", "space_group": "P6_3/mmc", "property": "relaxed structure and formation energy", "method": {"name": "r²SCAN", "program": "dft", "known_error": "On magnetic metals in our tests, it missed measured formation enthalpies by 0.08 eV per atom and volumes by 2% on average. Its competing phases and elements may have used any of our builds. Put on one zero, their energies agreed within 0.13 meV per atom in nine of ten, but about one magnetic run in fifty ended in another state."}, "notes": ["A learned potential took the relaxation's first steps, and DFT finished it. No distortion of lower symmetry was looked for, except any that an order of spins or orbitals brings, so the crystal may be unstable against one.", "The values with spin–orbit coupling rest on a further run, with no atom moved and the spins started along c. All the others leave it out.", "The hull is built from a list of measured and predicted phases of these elements, in the same method. Most of those were relaxed by a learned potential and then loosely by DFT, which in a few left the potential's cell as it was.", "In our tests the cohesive energies of 22 transition metals missed by 0.4 eV per atom on average, and a compound carries its elements' errors in proportion.", "The states at the Fermi level are averaged over about 0.1 eV.", "The formation energy is relative to ferromagnetic fcc Ni and trigonal Te.", "A real form can lie above another if it is made at high pressure or temperature. DFT can also misrank two forms, as r²SCAN puts rutile above anatase, and hcp Co above bcc."], "caution": "Some of these results are doubtful; see the notes after them.", "values": {"formation_energy_eV_per_atom": -0.151, "energy_above_hull_meV_per_atom": 46, "cohesive_energy_eV_per_atom": 3.61, "band_gap_eV": 0.0, "states_at_fermi_level_per_eV_per_atom": 0.62, "unenhanced_sommerfeld_coefficient_mJ_per_K2_per_mol_of_atoms": 1.47, "density_g_per_cm3": 8.36, "volume_Å3_per_atom": 18.49, "magnetic_order": "antiferromagnetic", "kind_of_order_is_decided_in_this_method": false, "net_moment_μB_per_formula_unit": 0.0, "formation_energy_with_spin_orbit_eV_per_atom": -0.142, "band_gap_with_spin_orbit_eV": 0.0, "states_at_fermi_level_with_spin_orbit_per_eV_per_atom": 0.62, "dimensions_of_bonding": 3, "is_polar": false, "nearest_neighbours_Å": {"Ni–Ni": 2.66, "Ni–Te": 2.67}, "neighbours": {"Ni": "2 Ni at 2.66 Å and 6 Te at 2.67 Å [NiTe₆ octahedron, angles 83 to 97°]", "Te": "6 Ni at 2.67 Å"}, "lowest_mixture_of_other_formulas": [{"formula": "Ni3Te4", "space_group": "Fd-3m", "share_of_atoms": 0.583, "formation_energy_eV_per_atom": -0.221, "structure_is_by_analogy": true}, {"formula": "Ni3Te2", "space_group": "R32", "share_of_atoms": 0.417, "formation_energy_eV_per_atom": -0.162, "structure_is_by_analogy": true}], "energy_above_that_mixture_meV_per_atom": 46}, "measured": ["Measured: cohesive energy 660 kJ/mol, or 3.42 eV per atom (heats of formation).", "Measured: cohesive energy 660 kJ/mol (heats of formation).", "Measured: density 8.47 g/cm³ (imgreite, calculated from X-ray cell).", "Measured: density 8.37 g/cm³ (NiAs type, powder, X-ray density).", "Measured: density 8.5 g/cm³ (NiAs type, X-ray density, X-ray powder diffraction).", "Measured: formation enthalpy -8.52 kcal/mol (NiAs type, 298 K).", "Measured: formation enthalpy -35.6 kJ/mol (hexagonal, 298 K).", "Measured: formation enthalpy -39 kJ/mol (298 K).", "Measured: volume 18.45 Å³/atom (diffraction).", "Measured: volume 18.15 Å³/atom (diffraction)."], "structure": {"cell": {"a": 4.007, "c": 5.321}, "sites": [["Ni", "2a", 0, 0, 0], ["Te", "2c", "1/3", "2/3", 0.25]], "relaxed_in": "r²SCAN", "before_relaxation": {"source": "a calculated one from the Materials Project", "space_group": "P6_3/mmc", "cell": {"a": 3.99, "c": 5.294}, "sites": [["Ni", "2a", 0, 0, 0], ["Te", "2c", "1/3", "2/3", 0.25]]}}, "notes_on_the_results": {"notes": ["Through its 6 Te, Ni shares faces with 2 Ni, edges with 6 Ni, and corners with 12 Ni (Ni–Te–Ni 129°).", "Another structure of this formula, one built by analogy with a form of NiSe, in space group R3m, lies 42 meV per atom below the crystal. That structure has a formation energy of −0.192 eV per atom and 19.1 Å³ per atom, and is listed with 6 atoms in its primitive cell. On its own mesh of k-points, that structure's gap is zero in r²SCAN.", "The Ni₃Te₂ in the mixture lies 14 meV per atom below a measured form, which is in space group P2_1/m (COD 1533591).", "The relaxed crystal is itself among the listed phases, one from the Materials Project, and the Materials Project or the COD lists a sample in its space group.", "The magnetic order is undecided, since the lowest states are too close to rank with confidence. DFT often gives a metal weak moments that the real one lacks, so this one's may not be real."]}, "run_times": {"relaxation_and_ground_state": ["r²SCAN single point, 12 runs: from 4 s (4 atoms, 864 k-points, light settings) to 22 s (8 atoms, 432 k-points, spin-polarised, light settings) on 4 vCPUs, summing to 2.1 min.", "r²SCAN relaxation, 4 runs (4 atoms): from 7 s (567 k-points, spin-polarised, 5 steps) to 2.0 min (3,757 k-points, spin-polarised, 6 steps) on 4 vCPUs, summing to 2.5 min.", "r²SCAN relaxation (4 atoms, 3,757 k-points, 5 steps): 6 s on 16 vCPUs (AMD EPYC).", "r²SCAN single point with band energies (4 atoms, 3,757 k-points, bands at 359 k-points, spin-polarised): 12 s on 16 vCPUs (AMD EPYC).", "r²SCAN single point with density of states (4 atoms, 2,156 k-points, spin-polarised): 33 s on 4 vCPUs (Intel Xeon 6975P-C).", "r²SCAN+SOC single point with density of states (4 atoms, 2,156 k-points): 13 s on one H100 GPU.", "Together these used 26 vCPU-minutes and 13 s of an H100."]}}